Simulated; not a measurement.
{"material": "amorphous Zr₅₆Hf₄₄ oxide", "family": "amorphous high-κ oxides", "design": {"base": "Zr", "second": "Hf", "second_percent": 44, "third": null, "third_percent": 0, "fourth": null, "fourth_percent": 0, "nitrogen": 0}, "nominal_atomic_percent": {"Hf": 14.67, "O": 66.67, "Zr": 18.67}, "method": "One cell of this glass, which learned potentials quenched from the melt and DFT then relaxed. One cell's values scatter about the glass's. Springs kept the hot anions from pairing. So fast a quench leaves more disorder than a real glass has, and the composition may really crystallise or unmix. VASP then calculated the cells in r²SCAN+rVV10 at one k-point, without spin. A cell counts as relaxed if no force is over 0.15 eV/Å. A learned potential proposes how the ions follow a strain or a field, and directions in which it slides are pinned. That can leave one cell's modulus a fifth too high. The moduli are Voigt's averages, an upper bound. Neighbours are counted within 1.32 times the cation's usual distance to its three nearest anions, and their means are over the cations. The mean bond length averages each kind of bond's median. The formation energy is from the elements' crystals and molecules, whose runs had their own cutoff and k-meshes, with no correction. The electrons' responses are plain r²SCAN's. The spectrum is of independent electrons on a finer mesh, with the empty bands raised by HSE06's shift. Tauc's line is fitted where α is 30,000 to 200,000 per cm, and no gap is given where it ends well below the cells' lowest transitions. The index is at 633 nm, from ε∞ in a finite field, with that spectrum's dispersion.", "check_against_measurements": {"summary": "Against measurements on dense films and bulk glasses of oxides and oxynitrides, this method's mean error, and its root-mean-square error in a change, were: density 1% low and 5% (45 cases); Young's modulus 18% low and 21% (29 cases); index 1% high and 3% (34 cases); dielectric constant κ 3% low and 37% (76 cases); Tauc gap 13% low and 23% (31 cases, and 1 with no value). Over amorphous materials of all sorts, they were 1% high and 2% for 50 bond lengths, and 1% high and 13% for 53 coordination numbers. No formation energy or thermal conductivity was compared.", "properties": {"density": {"bar": "met", "least_change_taken_as_resolved": "12%"}, "Young's modulus": {"bar": "missed, with an error in a change of 21% (23% among films), against a bar of 11% and 64% for predicting no change", "least_change_taken_as_resolved": "26%"}, "refractive index": {"bar": "missed, with an error in a change of 4.1% among films, against a bar of 3.5% and 19% for predicting no change", "least_change_taken_as_resolved": "7%"}, "dielectric constant κ": {"bar": "missed, with an error in a change of 37% (45% among films), against a bar of 15% and 90% for predicting no change", "least_change_taken_as_resolved": "57%"}, "Tauc gap": {"bar": "missed, with an error in a change of 23%, against a bar of 9% and 39% for predicting no change", "least_change_taken_as_resolved": "26%"}, "mean bond length": {"bar": "missed, with an error in a change of 2.7% among films, against a bar of 2% and 22% for predicting no change", "least_change_taken_as_resolved": "4%"}, "mean coordination number": {"bar": "missed, with an error in a change of 13% (15% among films), against a bar of 10% and 69% for predicting no change", "least_change_taken_as_resolved": "17%"}}}, "known_limit": "In the comparison with measurements, five of nine films with much La or Zr had a calculated κ of 1.6 to 1.8 times the measured one, though two of LaLuO₃ had a third too little. So a rise in κ that comes from adding either may not be real.", "atoms_in_the_cell": {"Hf": 15, "O": 68, "Zr": 19}, "density_g_per_cm3": 7.342, "youngs_modulus_gpa": 159.684, "mean_coordination": 6.735, "mean_bond_length_angstrom": 2.13, "formation_energy_ev_per_atom": -3.7, "static_dielectric_constant": 22.158, "refractive_index": 2.163, "tauc_gap_ev": 4.992, "bulk_modulus_gpa": 143.035, "shear_modulus_gpa": 60.766, "electronic_dielectric_constant": 4.529, "hse06_gap_between_levels_at_gamma_ev": 4.64, "failures": [], "structure_from_the_learned_potential": {"cubic_cell_side_angstrom": 10.769, "positions_angstrom": {"Hf": [[6.804, 4.045, 3.578], [3.346, 9.827, 5.562], [5.402, 6.689, 2.12], [6.852, 1.546, 0.368], [8.483, 9.506, 5.485], [4.404, 2.786, 2.073], [0.748, 3.338, 8.14], [0.394, 8.984, 7.675], [9.107, 3.947, 10.708], [7.426, 6.592, 5.345], [3.543, 3.128, 5.392], [2.678, 6.336, 7.183], [6.398, 3.933, 7.266], [1.007, 0.942, 5.707], [3.699, 8.06, 9.893]], "O": [[3.726, 9.741, 0.312], [9.17, 8.173, 7.341], [3.043, 1.194, 5.285], [7.396, 10.766, 1.841], [4.158, 9.516, 8.451], [1.5, 8.909, 2.083], [1.07, 5.333, 1.976], [6.174, 4.863, 5.466], [0.388, 3.197, 0.662], [3.671, 6.858, 2.934], [7.308, 0.201, 9.606], [5.305, 4.682, 2.16], [5.16, 6.984, 0.121], [2.779, 8.038, 6.147], [6.483, 1.842, 7.503], [4.2, 6.808, 8.379], [1.883, 10.529, 7.218], [6.772, 8.462, 5.261], [1.999, 2.053, 9.205], [10.468, 4.722, 7.015], [10.166, 10.493, 8.773], [8.727, 5.103, 4.726], [1.812, 8.907, 9.226], [9.581, 9.896, 0.401], [1.42, 10.669, 0.154], [6.667, 2.57, 2.126], [7.661, 8.005, 10.722], [10.747, 1.057, 2.06], [9.122, 7.628, 4.553], [10.226, 1.789, 6.854], [10.693, 1.866, 4.26], [8.262, 5.604, 9.738], [4.828, 0.674, 2.39], [0.792, 6.945, 4.167], [2.568, 1.666, 1.988], [8.306, 3.372, 6.971], [4.997, 2.287, 0.14], [10.001, 2.451, 9.308], [7.53, 0.27, 4.518], [4.384, 1.183, 8.756], [5.2, 10.432, 5.91], [2.342, 4.631, 8.652], [1.672, 10.277, 4.227], [10.15, 7.844, 9.542], [5.129, 2.9, 4.132], [1.578, 2.901, 6.315], [8.929, 4.736, 1.799], [10.688, 4.92, 9.606], [2.789, 3.685, 3.389], [2.116, 7.021, 10.766], [0.265, 4.345, 4.013], [10.578, 9.782, 5.797], [5.618, 4.639, 9.019], [4.379, 3.386, 7.166], [6.362, 8.535, 2.479], [8.827, 1.976, 0.927], [6.601, 8.486, 8.483], [7.515, 6.015, 7.372], [9.993, 7.671, 1.932], [4.002, 9.449, 3.695], [9.346, 9.895, 3.383], [7.583, 2.881, 9.761], [0.809, 6.968, 7.571], [7.947, 10.47, 7.238], [6.968, 6.169, 3.332], [3.239, 3.982, 0.395], [2.955, 5.2, 5.562], [8.328, 2.747, 4.123]], "Zr": [[0.63, 8.645, 0.244], [1.63, 5.05, 0.056], [8.267, 8.823, 1.656], [2.736, 0.106, 9.201], [0.28, 8.84, 3.738], [10.556, 1.066, 0.023], [5.915, 10.224, 3.578], [8.451, 9.226, 9.172], [9.864, 5.896, 3.171], [5.798, 10.63, 7.829], [8.799, 1.16, 2.944], [2.282, 5.722, 3.669], [2.958, 10.45, 2.098], [0.964, 2.852, 2.584], [6.488, 6.6, 9.28], [9.804, 3.442, 5.447], [9.634, 6.195, 8.188], [8.457, 1.617, 8.046], [4.009, 3.213, 9.303]]}}, "structure_relaxed_by_dft": {"cubic_cell_side_angstrom": 10.754, "positions_angstrom": {"Hf": [[6.817, 4.037, 3.559], [3.331, 9.846, 5.607], [5.399, 6.659, 2.085], [6.843, 1.531, 0.362], [8.488, 9.486, 5.477], [4.404, 2.765, 2.097], [0.737, 3.317, 8.115], [0.515, 8.906, 7.582], [9.082, 3.922, 10.705], [7.419, 6.577, 5.323], [3.532, 3.146, 5.384], [2.652, 6.3, 7.2], [6.391, 3.925, 7.261], [1.0, 0.95, 5.693], [3.706, 8.066, 9.85]], "O": [[3.75, 9.711, 0.318], [9.221, 8.161, 7.333], [3.055, 1.196, 5.309], [7.367, 10.74, 1.825], [4.128, 9.518, 8.386], [1.503, 8.875, 2.077], [1.02, 5.463, 1.929], [6.187, 4.84, 5.456], [0.374, 3.201, 0.694], [3.675, 6.827, 2.902], [7.338, 0.212, 9.58], [5.334, 4.65, 2.125], [5.146, 6.97, 0.091], [2.454, 8.168, 6.325], [6.474, 1.836, 7.471], [4.212, 6.832, 8.3], [1.876, 10.595, 7.224], [6.763, 8.458, 5.231], [2.011, 2.086, 9.182], [10.449, 4.711, 7.002], [10.247, 10.435, 8.76], [8.721, 5.098, 4.699], [1.827, 8.906, 9.209], [9.56, 9.879, 0.381], [1.44, 10.662, 0.165], [6.686, 2.52, 2.143], [7.645, 7.994, 10.682], [10.724, 1.001, 2.056], [9.119, 7.61, 4.567], [10.237, 1.818, 6.861], [10.654, 1.85, 4.25], [8.237, 5.576, 9.736], [4.805, 0.65, 2.443], [0.797, 6.945, 4.177], [2.571, 1.647, 1.979], [8.297, 3.377, 6.948], [4.998, 2.299, 0.172], [9.98, 2.431, 9.298], [7.521, 0.266, 4.523], [4.412, 1.18, 8.795], [5.205, 10.41, 5.915], [2.34, 4.651, 8.615], [1.681, 10.29, 4.214], [10.127, 7.782, 9.582], [5.117, 2.908, 4.127], [1.554, 2.936, 6.25], [8.854, 4.712, 1.814], [10.661, 4.865, 9.59], [2.774, 3.674, 3.376], [2.136, 7.02, 10.709], [0.279, 4.333, 3.952], [10.57, 9.788, 5.772], [5.599, 4.638, 9.017], [4.371, 3.385, 7.157], [6.324, 8.512, 2.452], [8.817, 1.96, 0.911], [6.601, 8.512, 8.455], [7.498, 6.015, 7.36], [9.958, 7.674, 1.935], [3.982, 9.385, 3.757], [9.309, 9.863, 3.374], [7.557, 2.887, 9.739], [0.797, 6.874, 7.68], [7.979, 10.459, 7.225], [6.943, 6.167, 3.334], [3.211, 3.985, 0.403], [2.967, 5.25, 5.533], [8.314, 2.74, 4.136]], "Zr": [[0.63, 8.618, 0.227], [1.611, 5.056, 0.049], [8.226, 8.822, 1.633], [2.729, 0.129, 9.179], [0.284, 8.834, 3.734], [10.529, 1.027, 0.003], [5.892, 10.162, 3.627], [8.508, 9.221, 9.139], [9.849, 5.904, 3.136], [5.814, 10.598, 7.84], [8.756, 1.157, 2.946], [2.255, 5.706, 3.624], [2.955, 10.41, 2.105], [0.954, 2.77, 2.581], [6.491, 6.608, 9.255], [9.806, 3.459, 5.426], [9.616, 6.173, 8.2], [8.446, 1.628, 8.02], [4.017, 3.221, 9.312]]}}, "run_times": ["melt and quench on the learned potential PET-MAD-S 1.6, 6 runs (102 atoms): 4,083 to 8,525 s each on 4 vCPUs (AMD EPYC, Intel Xeon).", "r²SCAN+rVV10 relaxation in VASP, 6 runs (102 atoms): 311 to 1,304 s each on 16 vCPUs (AMD EPYC, Intel Xeon).", "r²SCAN response to a field in VASP, 4 runs (102 atoms): 1,304 to 2,703 s each on 16 vCPUs (AMD EPYC, Intel Xeon).", "r²SCAN+rVV10 force constants in VASP, 4 runs (102 atoms): 494 to 635 s each on 16 vCPUs (AMD EPYC, Intel Xeon).", "r²SCAN+rVV10 elastic constants in VASP, 5 runs (102 atoms): 901 to 1,214 s each on 16 vCPUs (AMD EPYC, Intel Xeon).", "HSE06 levels in VASP, 4 runs (102 atoms): 177 to 217 s each on 16 vCPUs (AMD EPYC, Intel Xeon).", "r²SCAN optical spectrum in VASP, 4 runs (102 atoms): 683 to 1,118 s each on 16 vCPUs (AMD EPYC, Intel Xeon).", "r²SCAN+rVV10 elastic constants in VASP, with no result: 856 s on 16 vCPUs (AMD EPYC)."]}